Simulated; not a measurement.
{"formula": "CsTlVS3", "space_group": "P-1", "property": "spin–orbit splittings at the band edges", "method": {"name": "r²SCAN with spin–orbit coupling", "program": "dft", "known_error": "In our tests on 11 semiconductors with no atom heavier than tellurium, r²SCAN's split-off energies were typically 5% under the measured ones (in Carrier and Wei, arXiv:cond-mat/0403409), while its gaps are usually too narrow, and its spin splittings have had only one test against measurement (Sakano et al., arXiv:1205.3005)."}, "notes": ["The bands, and so the gap, were made self-consistent with spin–orbit coupling, with no atom moved.", "The crystal has an inversion, which with time reversal keeps every level twofold, so no band's spins are split.", "Coordinates of k are in the reciprocal axes of the conventional cell.", "The remaining notes are on the crystal's structure and ground state.", "Without spin–orbit coupling, a narrow gap in r²SCAN+rVV10 of a compound of Sb, Te, Hg or Tl can be too wide as well as too narrow."], "values": {"r²SCAN_gap_without_the_coupling_eV": 0.78, "r²SCAN_gap_with_the_coupling_eV": 0.77, "valence_top_at": "near k = (0.52, 0.13, −0.08)", "conduction_bottom_at": "Γ", "valence_spin_splitting_meV": 0, "valence_spin_splitting_coefficient_α_eV_Å": 0, "conduction_spin_splitting_meV": 0, "conduction_spin_splitting_coefficient_α_eV_Å": 0}, "structure": {"cell": {"a": 7.026, "b": 7.851, "c": 8.469, "alpha": 72.87, "beta": 64.9, "gamma": 57.38}, "sites": [["Cs", "2i", 0.1721, 0.4132, 0.1761], ["Tl", "2i", 0.4007, 0.8158, 0.379], ["V", "2i", 0.1086, 0.9518, 0.8292], ["S", "2i", 0.0708, 0.1656, 0.6016], ["S", "2i", 0.244, 0.0184, 0.9858], ["S", "2i", 0.3414, 0.6487, 0.7475]], "relaxed_in": "r²SCAN+rVV10", "starting_structure": "a guess, made by putting other elements into another crystal's structure, and relaxing or resizing it with learned potentials"}, "ground_state": {"method": "r²SCAN+rVV10", "program": "dft", "energy_above_hull_meV_per_atom": 12, "magnetic_order": "none"}, "notes_on_the_results": {"notes": ["Without the coupling, neither edge is a threefold level that lies clear of the other bands, so no split-off energy is given."]}, "run_times": {"this_property": ["r²SCAN single point (12 atoms, 36 k-points): 14 s on 4 vCPUs (Intel Xeon).", "r²SCAN single point (12 atoms, 120 k-points): 16 s on 16 vCPUs (Intel Xeon).", "r²SCAN single point with band energies, 2 runs (12 atoms, 80 k-points): 9 s (bands at 203 k-points) and 12 s (bands at 44 k-points) on 16 vCPUs.", "r²SCAN+SOC single point with band energies (12 atoms, 48 k-points, with a search for the band edges over many further k-points): 17 s on 16 vCPUs (Intel Xeon).", "Together these used 15 vCPU-minutes."]}}